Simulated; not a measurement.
{"formula": "TiFePd14", "space_group": "P4/mmm", "property": "magnetocrystalline anisotropy and orbital moments", "method": {"name": "r²SCAN with spin–orbit coupling, in the projected form, by second variation, summed by tetrahedra", "program": "dft", "known_error": "On 20 ferromagnetic metals in our tests, given their measured structures and orders, it had the measured easy direction for 16 and the anisotropy constant within a factor of two for 10, but another order can reverse its sign. r²SCAN has no unique form for spins that can tilt. On 60 random magnets with small cells, in the DFT code but with smearing, older PAW data and coarser k-meshes, the spin–orbit part in its multicollinear form, which we trust less, differed from the projected form's by a median of 21%, and had the other sign for 6. In the projected form, second variation came within 10% of self-consistent runs for 56 of the 58 of those that had both."}, "notes": ["The anisotropy is for 0 K, and includes the dipolar energy. We haven't tested the orbital moments against measurements.", "An element's sites are numbered as they come in the structure.", "The remaining notes are on the crystal's structure and ground state.", "r²SCAN puts the magnetic metals Cr, Fe and Co too low in energy beside many of their compounds, so one that has been made can seem unstable, most of all where that element is among its competing phases.", "r²SCAN can give a metal moments that are too large, or that the real one lacks, and can choose the wrong order."], "structure": {"cell": {"a": 5.523, "c": 7.748}, "sites": [["Ti", "1a", 0, 0, 0], ["Fe", "1c", 0.5, 0.5, 0], ["Pd", "1b", 0, 0, 0.5], ["Pd", "1d", 0.5, 0.5, 0.5], ["Pd", "2e", 0, 0.5, 0.5], ["Pd", "2f", 0, 0.5, 0], ["Pd", "8r", 0.2496, 0.2496, 0.2416]], "relaxed_in": "r²SCAN", "starting_structure": "a calculated one from the Alexandria database"}, "values": {"anisotropy_constant_MJ_per_m3": -0.15, "anisotropy_energy_meV_per_magnetic_atom": -0.22, "easy_plane_at_right_angles_to": "c", "direction_is_clear_of_the_k_point_error": true, "field_that_turns_it_out_of_the_plane_T": 1.4, "spin_magnetisation_T": 0.26, "orbital_moments_μB": {"spins along c": {"Ti": -0.003, "Fe": 0.054, "Pd1": 0.008, "Pd2": 0.02, "Pd3": 0.021, "Pd4": 0.014, "Pd5": 0.018}, "spins along a": {"Ti": -0.002, "Fe": 0.063, "Pd1": -0.003, "Pd2": 0.012, "Pd3": 0.023, "Pd4": 0.014, "Pd5": 0.019}}}, "ground_state": {"method": "r²SCAN", "program": "dft", "energy_above_hull_meV_per_atom": 26, "magnetic_order": "ferromagnetic"}, "notes_on_the_results": {"notes": ["Spin–orbit coupling is added to the collinear state by second variation. In r²SCAN the spin moments within atomic spheres are Ti −0.19, Fe 3.58, Pd1 0.05, Pd2 0.09, Pd3 0.18, Pd4 0.18, Pd5 0.17 μB.", "The spins lie in the plane at right angles to c. Along c they cost 0.219 meV per magnetic atom more, so K = −0.148 MJ/m³, to within about 0.049 from the k-points and how they are summed.", "In meV per magnetic atom, the energy along a less that along c is made of −0.356 from spin–orbit coupling in second variation with smearing, +0.143 from removing the smearing and −0.006 from the dipolar fields between the atoms (without a sample's shape). Half the change in each element's spin–orbit energy is Ti +0.002, Fe −0.183, Pd −0.142. That splits what two elements cause together equally between them, and would add up to the first part if second order were exact.", "Orbital moments are means over a site's atoms, projected on orthogonalised (Löwdin) atomic orbitals, in second variation, and positive where parallel to the atom's spin.", "As a magnet it has no easy axis, and so no magnetic hardness.", "The dipolar part is summed over the spin density of the run without spin–orbit coupling. It leaves out each atom's field on itself, taking an atom to be all the points that lie nearest to it.", "In its projected form, r²SCAN sees the spin density only along the direction that is being tested, so a tilt of the spins away from that direction has no exchange field.", "The finest k-mesh has 1,960 points. The directions' energies are summed on it by tetrahedra, which have no smearing but converge more slowly with the k-mesh. The density, the spin and orbital moments and the elements' shares have a Gaussian smearing of 0.1 eV. The PAW data and the cutoff, of 561 eV, are the defaults of the DFT code."]}, "run_times": {"this_property": ["r²SCAN single point (16 atoms, 245 k-points, spin-polarised): 25 s on 8 vCPUs (Intel Xeon).", "NumPy and SciPy, dipolar sum over the spin density: 7 s on 8 vCPUs (Intel Xeon).", "r²SCAN single point with force-theorem magnetic anisotropy, continued from the converged state (16 atoms, 245 k-points, 1,960-point k-mesh for the non-self-consistent bands, spin-polarised): 7.0 min on 8 vCPUs (Intel Xeon).", "Together these used 60 vCPU-minutes."]}}